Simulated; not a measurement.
{"formula": "ScGeSbO6", "space_group": "P4_2nm", "property": "point defect", "of": {"defect": "Tb on Sc's site"}, "method": {"name": "r²SCAN supercell at one k-point, searched from several starting structures in PBEsol, relaxed in VASP, given its energies by single points in our DFT code, corrected for its size, and set against HSE06's band edges, with the 4f electrons of Tb held in the core, as many as Tb³⁺ has", "program": "VASP 6.6.1 for the supercells' structures, with our DFT code for their energies, our DFT code for the band edges and the permittivity, and pydefect 0.10.1 for the correction", "known_error": "This sort of defect wasn't checked systematically, but donors' levels deeper than 0.1 eV were 0.4 eV from measured ones on average, and anion vacancies' 0.6 eV; any level at which the 4f shell of Tb gains or loses an electron is missing, and so is any charge that needs one; formation energies were 0.5 eV off for Schottky and Frenkel pairs, nearly all in halides, and a like calculation of neutral oxygen vacancies was 0.8 eV off. All those tests but the oxygen vacancies' had VASP's energies for the supercells, and not our DFT code's. The cells weren't relaxed again in our DFT code, which would usually change the energies only slightly."}, "notes": ["Charges from +2 to −2 were calculated, in a supercell of 90 atoms whose images lie 10.3 Å apart. There, at one mean-value k-point, away from Γ, VASP relaxed 15 defect structures with PBEsol, and then, with r²SCAN, the best at each charge that the defect held. A relaxation stops, often at its first step in the second functional, once it is predicted to gain under 4 meV more in the first or 8 meV in the second, and that gain is counted. One that runs out of steps may have up to 50 meV left. The size correction (after Kumagai and Oba) uses a static permittivity of 12.4 to 14.9 by axis.", "The 4f electrons of Tb are held in the core, so any band edge, level or trapping that they would bring is left out.", "O₂ is taken as no richer than at 1000 K and 1 bar, and all else is at 0 K.", "An electron that might trap itself beside it wasn't sought. Only the nearest neighbours are listed, so longer bonds may be left out. HSE06 often makes so wide a gap too narrow, by a few tenths of an eV or, in the widest, by over 2 eV, so levels may lie further from one edge or both than is given, and one just inside the true gap may be missed. The edges' error also passes into the formation energies of charged states, and of those with a shallow or localised carrier.", "The remaining notes are on the crystal's structure and ground state.", "The gap in r²SCAN is typically 20 to 30% too narrow, by our tests."], "caution": "Some of these results are doubtful; see the notes after them.", "values": {"host_band_gap_eV": 3.79, "stable_charges": [0], "transition_levels": [], "formation_energy_with_fermi_level_at_valence_band_top_eV": {"0": 1.36}, "formation_energy_with_fermi_level_in_mid_gap_eV": 1.36, "growth_for_these_energies": {"favours_the_defect": "most", "chemical_potentials_from_elements_at_0_K_eV": {"Tb": -7.24, "Sc": -6.75}, "in_equilibrium_with": ["the phases into which the crystal would decompose, in its place", "solid ScSbO₄ from OQMD", "solid TbSbO₄ from the Materials Project"]}}, "structure": {"cell": {"a": 4.631, "c": 9.16}, "sites": [["Sc", "2a", 0, 0, 0], ["Ge", "2a", 0, 0, 0.332], ["Sb", "2a", 0, 0, 0.6668], ["O", "4c", 0.184, 0.184, 0.4934], ["O", "4c", 0.1955, 0.1955, 0.1784], ["O", "4c", 0.2069, 0.2069, 0.8257]], "relaxed_in": "r²SCAN", "starting_structure": "a calculated one from the Alexandria database"}, "ground_state": {"method": "r²SCAN", "program": "our DFT code", "energy_above_hull_meV_per_atom": 48, "magnetic_order": "none"}, "notes_on_the_results": {"notes": ["Aligned by the mean electrostatic potential, HSE06's valence-band top lies 0.85 eV below r²SCAN's, and its conduction-band bottom 0.33 eV above r²SCAN's, whose gap is 2.61 eV with the supercell's settings. These values leave out spin–orbit coupling, which hardly changes the ground state's gap. Unless it is said below, a deep level stays put while those edges move, so its depth changes by that edge's shift.", "The formation energies and levels are from single points in our DFT code with r²SCAN, at the same k-point, on the structures that VASP relaxed: the perfect cell's and the defect's at a charge of 0, and also as the trapped hole distorts it. The elements' energies are our DFT code's too, as the chemical potentials are. The structures, the spins, the orbitals that decide which states count and the relaxation that follows a capture are VASP's. So are r²SCAN's own gap and band edges above, and the energy by which the perfect crystal traps a carrier, which therefore compares only roughly with the energies here. Our DFT code holds the 4f electrons of Tb in the core too, with an f projector that was set by agreement with VASP.", "At a charge of 0, it has 6 O at 2.17 to 2.22 Å, where Sc had 6 O at 2.08 Å. At a charge of +1 the defect has the localised hole. 67% of its orbital is on one O, with 10% on another O nearby. The first O's bond to Ge, of 1.89 Å, lengthens by 0.06 Å, its bond to Sb, of 1.97 Å, lengthens by 0.11 Å, and its bond to Tb, of 2.20 Å, lengthens by 0.17 Å.", "The competing phases have Tb only as trivalent, so a real phase with another valence could raise the defect's least cost. These energies put the crystal 36 meV per atom above its competing phases of other formulas, so it is taken as level with them, which narrows the chemical potentials' range or fixes them.", "The following capture's numbers are only for information, and aren't settled, since the energy of one of its two charges isn't. At a charge of +1 the defect can capture an electron from the conduction-band bottom, which frees 3.49 eV. The atoms then move, by 3.0 amu^½ Å in mass-weighted distance, and give 1.06 eV to phonons, so the emission peaks at 2.42 eV. Of that relaxation, 0.30 eV is the correction for the cell's size, mostly for the ions' polarisation beyond it. The motion and its forces are only those within the cell. By the forces that set off that motion, the phonons' mean energy is 58 meV, and so the Huang–Rhys factor is 18. That makes the band 0.58 eV wide at half its height in the cold, and 0.65 eV at 300 K. The two states' parabolas cross 1.4 eV up, which is the classical barrier to capture without light. Any error in HSE06's gap passes into these energies.", "A hole traps itself beside it by 0.30 eV, and in the perfect crystal by 0.27 eV, both by VASP, so the defect hardly binds it, and the energy and levels at a charge of +1 aren't counted.", "These numbers aren't settled, and are only for information. With the Fermi level at the valence-band top, the formation energy came out at 1.06 eV at a charge of +1. A localised carrier's energy is from an orbital of the distorted cell without it, and moves with its band edge from r²SCAN to HSE06. Counted from the valence-band top, the runs put the level (+1/0) at 0.30 eV.", "The remaining notes are on the crystal's structure and ground state.", "The crystal lies 48 meV per atom above another structure of this formula, one from our own calculations in space group P321."]}, "run_times": {"this_property": ["Our DFT code, r²SCAN single point (18 atoms, 75 k-points): 6 s on 4 vCPUs (AMD EPYC).", "Our DFT code, HSE06 single point (18 atoms, 75 k-points): 30 s on 16 vCPUs (AMD EPYC).", "Our DFT code, r²SCAN single point with band energies (18 atoms, 128 k-points, bands at 4 k-points): 9 s on 4 vCPUs (AMD EPYC).", "Our DFT code, r²SCAN DFPT Γ-point phonons, permittivity and Born charges with their ground state (18 atoms, 64 k-points, further k-points of its own for the field's response): 41 s on 16 vCPUs (AMD EPYC).", "pydefect, finite-size charge corrections, 17 runs: 2 to 5 s each on 4 vCPUs, summing to 42 s.", "Our DFT code, r²SCAN single point, 2 runs (90 atoms, 1 k-point): 9 to 10 s each on 16 vCPUs (Intel Xeon).", "Our DFT code, r²SCAN single point (90 atoms, 1 k-point): 31 s on 4 vCPUs (Intel Xeon).", "Our DFT code, r²SCAN single point with band energies (18 atoms, 128 k-points, bands at 15 k-points): 29 s on 4 vCPUs (Intel Xeon).", "Its runs, timed or not, include those on the perfect crystal, and any on an element, but not those behind its hull of competing phases."]}}